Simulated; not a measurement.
{"formula": "ZrTi2ZnN", "space_group": "P4/mmm", "property": "relaxed structure and formation energy", "method": {"name": "r²SCAN", "program": "dft", "known_error": "On compounds other than oxides and halides in our tests, it missed measured formation enthalpies by 0.06 eV per atom and volumes by 1.6% on average. Its competing phases and elements may have used any of our builds. Put on one zero, their energies agreed within 0.13 meV per atom in nine of ten, but about one magnetic run in fifty ended in another state."}, "notes": ["A learned potential took the relaxation's first steps, and DFT finished it. No distortion of lower symmetry was looked for, except any that an order of spins or orbitals brings, so the crystal may be unstable against one.", "The hull is built from a list of measured and predicted phases of these elements, in the same method. Most of those were relaxed by a learned potential and then loosely by DFT, which in a few left the potential's cell as it was.", "In our tests the cohesive energies of 22 transition metals missed by 0.4 eV per atom on average, and a compound carries its elements' errors in proportion.", "The states at the Fermi level are averaged over about 0.1 eV.", "Our list of phases has no other structure of this formula, so none was compared."], "caution": "Some of these results are doubtful; see the notes after them.", "structure": {"cell": {"a": 4.093, "c": 4.47}, "sites": [["Zr", "1a", 0, 0, 0], ["Ti", "2e", 0, 0.5, 0.5], ["Zn", "1c", 0.5, 0.5, 0], ["N", "1b", 0, 0, 0.5]], "relaxed_in": "r²SCAN", "before_relaxation": {"source": "a calculated one from the Alexandria database", "space_group": "P4/mmm", "cell": {"a": 4.122, "c": 4.474}, "sites": [["Zr", "1a", 0, 0, 0], ["Ti", "2e", 0, 0.5, 0.5], ["Zn", "1c", 0.5, 0.5, 0], ["N", "1b", 0, 0, 0.5]]}}, "values": {"formation_energy_eV_per_atom": -0.951, "energy_above_hull_meV_per_atom": 57, "cohesive_energy_eV_per_atom": 5.21, "band_gap_eV": 0.0, "states_at_fermi_level_per_eV_per_atom": 0.47, "unenhanced_sommerfeld_coefficient_mJ_per_K2_per_mol_of_atoms": 1.11, "density_g_per_cm3": 5.91, "volume_Å3_per_atom": 14.97, "magnetic_order": "ferromagnetic", "kind_of_order_is_decided_in_this_method": false, "net_moment_μB_per_formula_unit": 1.0, "dimensions_of_bonding": 3, "is_polar": false, "nearest_neighbours_Å": {"Ti–N": 2.05, "Zr–N": 2.23, "Zr–Zn": 2.89}, "neighbours": {"Zr": "2 N at 2.23 Å (180° apart), 4 Zn at 2.89 Å and 8 Ti at 3.03 Å", "Ti": "2 N at 2.05 Å (180° apart), 4 Ti at 2.89 Å, 4 Zr at 3.03 Å and 4 Zn at 3.03 Å", "Zn": "4 Zr at 2.89 Å and 8 Ti at 3.03 Å [cuboctahedron]", "N": "4 Ti at 2.05 Å and 2 Zr at 2.23 Å [NTi₄Zr₂ octahedron]"}, "lowest_mixture_of_other_formulas": [{"formula": "Ti3ZnN", "space_group": "Cmcm", "share_of_atoms": 0.667, "formation_energy_eV_per_atom": -1.005, "structure_is_from": "the Materials Project"}, {"formula": "Zr3ZnN", "space_group": "Cmcm", "share_of_atoms": 0.333, "formation_energy_eV_per_atom": -1.012, "structure_is_from": "the Materials Project"}], "energy_above_that_mixture_meV_per_atom": 57}, "notes_on_the_results": {"notes": ["The formation energy is relative to ω-Zr (lower in r²SCAN than its usual form), ω-Ti (lower in r²SCAN than its usual form), hcp Zn and N₂ molecules.", "The magnetic order is undecided, since the lowest states are too close to rank with confidence. DFT often gives a metal weak moments that the real one lacks, so this one's may not be real."]}, "run_times": {"relaxation_and_ground_state": ["The learned potential PET-MAD, first guess at the structure, which DFT may not use (5 atoms): 12 s on 4 vCPUs (AMD EPYC).", "r²SCAN single point, 13 runs: from 6 s (5 atoms, 588 k-points, light settings) to 34 s (10 atoms, 576 k-points, spin-polarised) on 4 vCPUs (AMD EPYC), summing to 3.7 min.", "r²SCAN single point (10 atoms, 384 k-points, spin-polarised, light settings): 19 s on 16 vCPUs (AMD EPYC).", "r²SCAN relaxation (5 atoms, 490 k-points, spin-polarised, 5 steps): 15 s on 4 vCPUs (AMD EPYC).", "r²SCAN relaxation, 5 runs (10 atoms, spin-polarised, 4 steps): from 13 s (252 k-points) to 20 s (576 k-points) on 16 vCPUs (AMD EPYC), summing to 78 s.", "r²SCAN single point with band energies (5 atoms, 1,152 k-points, bands at 250 k-points, spin-polarised): 9 s on 16 vCPUs (AMD EPYC).", "Together these used 45 vCPU-minutes."]}}